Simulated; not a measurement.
{"formula": "FeVF6", "space_group": "R-3", "property": "band gap", "method": {"name": "HSE06, without phonons or spin–orbit coupling", "program": "dft", "known_error": "In our tests on 44 magnetic insulators of 3d metals, HSE06 missed the measured gap, mostly an edge of absorption, by 0.7 eV on average, and was usually too wide."}, "notes": ["The least direct gap is taken within one spin.", "Excitations within a partly filled d shell can absorb light far below this gap.", "Coordinates of k are in the reciprocal axes of the conventional cell.", "The remaining notes are on the crystal's structure and ground state.", "r²SCAN+U can choose the wrong magnetic order, or give one to a crystal that really has none."], "structure": {"cell": {"a": 5.078, "c": 13.459}, "sites": [["Fe", "3a", 0, 0, 0], ["V", "3b", 0, 0, 0.5], ["F", "18f", -0.0014, 0.3834, 0.75]], "relaxed_in": "r²SCAN+U (U = 2.5 eV on Fe and 1 eV on V)", "starting_structure": "a calculated one from the Alexandria database"}, "values": {"band_gap_eV": 2.52, "gap_type": "indirect", "valence_top_at": "zone-boundary point k = (0.5, 0, 0.5)", "conduction_bottom_at": "Γ", "least_direct_gap_eV": 2.68, "least_direct_gap_at": "zone-boundary point k = (0, 0.5, 1)", "sizes_of_the_largest_moments_within_atomic_spheres_μB": {"Fe": 4.14, "V": 1.51}}, "ground_state": {"method": "r²SCAN+U", "program": "dft", "energy_above_hull_meV_per_atom": 1, "band_gap_eV": 1.18, "magnetic_order": "ferrimagnetic"}, "notes_on_the_results": {"notes": ["Both edges belong to the minority spin."]}, "run_times": {"this_property": ["HSE06 single point with band energies (8 atoms, 4×4×4 k-mesh, bands at 1 k-point, spin-polarised): 22 s on 16 vCPUs (AMD EPYC)."]}}